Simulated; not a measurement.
{"formula": "MgSnN2", "space_group": "I-42d", "property": "point defect", "of": {"defect": "interstitial N"}, "method": {"name": "HSE06 supercell at one k-point, with the atoms held where r²SCAN left them after a search in PBEsol, and corrected for its size", "program": "VASP 6.6.1, with our DFT code for the band gap and the permittivities, and pydefect 0.10.1 for the correction"}, "notes": ["Charges from +3 to −3 were calculated, in a supercell of 64 atoms whose images lie 9.7 Å apart. There, at one mean-value k-point, away from Γ, VASP relaxed 25 defect structures with PBEsol, and then, with r²SCAN, the best at each charge that the defect held. A relaxation stops, often at its first step in the second functional, once it is predicted to gain under 4 meV more in the first or 8 meV in the second, and that gain is counted. One that runs out of steps may have up to 50 meV left. The size correction (after Kumagai and Oba) uses a static permittivity of 9.3 to 10.2 by axis.", "Each charge's spin was chosen at a k-point that splits degenerate levels, and in PBEsol unless another came close there, so a higher one may be the true one. Only its likeliest places were calculated, so a lower one may have been missed. Only the nearest neighbours are listed, so longer bonds may be left out.", "The remaining notes are on the crystal's structure and ground state.", "The gap in r²SCAN is typically 20 to 30% too narrow, by our tests."], "caution": "Some of these results are doubtful; see the notes after them.", "values": {"host_band_gap_eV": 2.18, "stable_charges": [2, 1, 0], "transition_levels": [{"charges": "+2/+1", "above_valence_band_eV": 0.56, "below_conduction_band_eV": 1.62}, {"charges": "+1/0", "above_valence_band_eV": 1.83, "below_conduction_band_eV": 0.35}]}, "structure": {"cell": {"a": 4.83, "c": 9.564}, "sites": [["Mg", "4a", 0, 0, 0], ["Sn", "4b", 0, 0, 0.5], ["N", "8d", 0.254, 0.25, 0.125]], "relaxed_in": "r²SCAN", "starting_structure": "a calculated one from the Open Quantum Materials Database"}, "ground_state": {"method": "r²SCAN", "program": "our DFT code", "energy_above_hull_meV_per_atom": 21, "magnetic_order": "none"}, "notes_on_the_results": {"notes": ["VASP then ran HSE06 on five of the defect's structures and on the perfect cell, with the atoms held. Those are the states that were stable in r²SCAN or might become so, and the hybrid hasn't tested any other charge. The valence-band top is the perfect cell's highest level, moved by r²SCAN's step from its k-point to the true top, and the gap of 2.2 eV is HSE06's by our DFT code. These values leave out spin–orbit coupling, which hardly changes the ground state's gap.", "As the Fermi level rises through the gap, the defect's charge goes from +2 to +1, then 0. (+2/+1) lies 0.56 eV above the valence-band top and 1.62 eV below the conduction-band bottom. (+1/0) lies 1.83 eV above the valence-band top and 0.35 eV below the conduction-band bottom. No negative state was found to be stable in the gap.", "Counting from the valence-band top, the study from r²SCAN's energies, in the same gap, has (+2/+1) at 0.58 eV; (+1/0) at 1.83 eV.", "At a charge of 0, with one unpaired electron and 89% of the atoms' spin on two N, it has 1 N at 1.37 Å, and one N atom has moved 0.7 Å away from it. At a charge of +1, with two unpaired electrons and 78% of the atoms' spin on two N, it has 1 N at 1.30 Å. At a charge of +2, with one unpaired electron and 73% of the atoms' spin on two N, it has 1 N at 1.19 Å.", "At a charge of +1, HSE06 leaves a force of 1.9 eV/Å, net of any in the perfect cell, on an atom, so that state might gain up to some tenths of an eV by relaxing.", "The remaining notes are on the crystal's structure and ground state.", "The crystal lies 21 meV per atom above another structure of this formula, one from the Materials Project in space group Pna2_1."], "on_the_method": {"known_error": "This sort of defect wasn't checked systematically, but donors' levels deeper than 0.1 eV were 0.3 eV from measured ones on average, and anion vacancies' 0.5 eV."}}, "run_times": {"this_property": ["Our DFT code, HSE06 single point (8 atoms, 147 k-points): 7.6 min on 16 vCPUs (AMD EPYC).", "Our DFT code, r²SCAN single point with band energies (8 atoms, 6×6×6 k-mesh, bands at 4 k-points): 8 s on 4 vCPUs (AMD EPYC).", "Our DFT code, r²SCAN DFPT Γ-point phonons, permittivity and Born charges with their ground state (8 atoms, 200 k-points, further k-points of its own for the field's response): 28 s on 16 vCPUs (AMD EPYC).", "pydefect, finite-size charge corrections, 33 runs: 2 to 4 s each on 4 vCPUs, summing to 71 s.", "Its runs, timed or not, include those on the perfect crystal, and the semilocal search for the defect's structures."]}}